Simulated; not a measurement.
{"formula": "In2TeS4", "space_group": "I4/m", "property": "refractive index and optical absorption", "method": {"name": "r²SCAN+rVV10 by independent particles, moved to HSE06's gap, without excitons, local fields, phonons or spin–orbit coupling", "program": "dft", "known_error": "In our tests on 54 crystals with direct gaps over 1.2 eV, it missed the refractive index measured below the gap by 3% on average, while Abbe numbers were about a quarter too high, and absorption near the edge was often only half the measured."}, "notes": ["Local fields, which are strong in a molecule or a molecular ion, would lower the index most along its bonds, and can halve the birefringence. If p, d or f levels of Te form a band edge, spin–orbit coupling mixes them, which can brighten a weak or forbidden transition, though not one that parity forbids.", "The onsets share the error of HSE06's gap. In our tests on 150 semiconductors to which it gave 1 to 4 eV, HSE06 missed the measured gap by 0.3 eV on average, and was up to about 1 eV too narrow in ionic ones.", "Coordinates of k are in the reciprocal axes of the conventional cell.", "The remaining notes are on the crystal's structure and ground state.", "The gap in r²SCAN+rVV10 is typically 20 to 30% too narrow, by our tests."], "structure": {"cell": {"a": 7.276, "c": 6.757}, "sites": [["In", "4d", 0, 0.5, 0.25], ["Te", "2a", 0, 0, 0], ["S", "8h", 0.1811, 0.3242, 0]], "relaxed_in": "r²SCAN+rVV10", "starting_structure": "a calculated one from the Alexandria database"}, "values": {"refractive_index_at_long_wavelengths": 2.73, "electronic_permittivity": 7.46, "refractive_index_at_589_nm": 3.01, "refractive_index_at_589_nm_by_polarisation": {"across c": 3.2, "along c": 2.58}, "birefringence_at_long_wavelengths": 0.438, "birefringence_at_589_nm": 0.623, "abbe_number": null, "onset_of_direct_absorption_at_1_per_μm_eV": 2.82, "onset_above_band_gap_eV": 0.43, "onset_of_direct_absorption_at_10_per_μm_eV": 2.95, "direct_absorption_at_589_nm_per_μm": 0, "efficiency_of_an_ideal_solar_cell_0.5_μm_thick_by_direct_absorption_percent": 6.2}, "ground_state": {"method": "r²SCAN+rVV10", "program": "dft", "energy_above_hull_meV_per_atom": 48, "magnetic_order": "none"}, "notes_on_the_results": {"notes": ["Every transition is moved up by 0.56 eV, which makes the least direct gap 2.71 eV, as in HSE06. The band gap in HSE06 is 2.39 eV, and without phonons nothing is absorbed between the two.", "The transition across r²SCAN+rVV10's least direct gap, at a point near k = (0.3, 0.17, 0), is weak: its Kane energy 2|p|²/m is 0.10 eV, as a mean over polarisations (0.00 across c and 0.29 along c). The first transition at that point whose mean Kane energy is 1 eV or more lies 0.18 eV higher.", "The polarisations' onsets lie close together: their spread, from where one reaches 1 per μm to where all do, is 0.06 eV.", "Up to 10 eV, the mean ε₂, smoothed, has peaks of 12 at 4.0 eV, 10 at 5.3 eV and 7.5 at 7.9 eV.", "The mean index rises by 0.2926 from 656 to 486 nm, for an Abbe number of 6.9, which doesn't count, since the crystal absorbs at or near those wavelengths.", "Sunlight (AM1.5G) offers 7.6 mA/cm² above the band gap of 2.39 eV, of which a film 500 nm thick on a mirror, with no reflection at its front, absorbs 3.2 by direct transitions. With only the radiative loss of a perfect absorber with that gap, a film's efficiency would be 6.2%. With so indirect a gap a real film also absorbs with a phonon's help, as silicon does, and could be far more efficient."]}, "run_times": {"this_property": ["HSE06 single point with band energies (7 atoms, 4×4×4 k-mesh, bands at 6 k-points): 15 s on 16 vCPUs (AMD EPYC).", "r²SCAN+rVV10 single point with independent-particle optics, 2 runs (7 atoms, 96 k-points): 12 s (1 k-point for the optics, 13 empty bands) and 62 s (33 empty bands) on 4 vCPUs (AMD EPYC).", "Together these used 8.9 vCPU-minutes."]}}